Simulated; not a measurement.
{"formula": "Cu3NiO6", "space_group": "Cmmm", "property": "plasma frequency and Fermi velocity", "method": {"name": "r²SCAN+U (U = 2.4 eV on Ni)", "program": "The DFT code and BoltzTraP2 26.3.1", "known_error": "In our tests on 28 metals, its plasma frequencies missed the measured ones by 13% in the median and were mostly too high, most of all in the magnets Fe and FeSn, at 1.7 and 2.6 times the measured."}, "notes": ["BoltzTraP2 interpolated the bands from 336 irreducible k-points. The sums over the Fermi surface are at 300 K, without spin–orbit coupling. The plasma frequency is Drude's, unscreened. All electrons are taken to have one mean free path λ, which isn't calculated. Correlations that make electrons heavier are left out.", "These figures depend on the U, and this method can leave a real Mott insulator metallic.", "These are the figures of the magnetic order that is given, and can change much with that order.", "The remaining notes are on the crystal's structure and ground state.", "r²SCAN+U can choose the wrong magnetic order, or give one to a crystal that really has none."], "caution": "The crystal's structure or ground state is in some doubt; see the notes after the results.", "structure": {"cell": {"a": 7.055, "b": 9.473, "c": 2.922}, "sites": [["Cu", "2a", 0, 0, 0], ["Cu", "4f", 0.25, 0.25, 0.5], ["Ni", "2b", 0.5, 0, 0], ["O", "4j", 0, 0.3648, 0.5], ["O", "8p", 0.1876, 0.1286, 0]], "relaxed_in": "r²SCAN+U (U = 2.4 eV on Ni)", "starting_structure": "a calculated one from the Alexandria database"}, "values": {"plasma_frequency_eV": 2.2, "rms_fermi_velocity_1e5_m_per_s": 3.15, "resistivity_times_mean_free_path_1e-16_ohm_m2": 33.8, "lowest_plasma_frequency_eV": 1.47, "highest_plasma_frequency_eV": 3.17, "resistivity_times_mean_free_path_along_best_axis_1e-16_ohm_m2": 17.4, "resistivity_times_mean_free_path_along_worst_axis_1e-16_ohm_m2": 64.9, "spin_polarisation_of_current_percent": 13}, "ground_state": {"method": "r²SCAN+U", "program": "dft", "energy_above_hull_meV_per_atom": 88, "magnetic_order": "ferrimagnetic"}, "notes_on_the_results": {"notes": ["The plasma frequency is 3.17 eV along c, 1.53 along b and 1.47 along a, with a root mean square of 2.20.", "The resistivity times λ is 17.4 × 10⁻¹⁶ Ω m² along c, 62.2 along b and 64.9 along a, with a harmonic mean of 33.8.", "The mean plasma frequency is 1.66 eV for the majority spin and 1.45 eV for the minority spin, which add in squares. In these sums the two spins have 0.12 and 0.07 states per eV and atom, with root-mean-square velocities of 2.96 and 3.47 × 10⁵ m/s. With one relaxation time, the current's spin polarisation is 13%, in favour of the majority spin.", "The remaining notes are on the crystal's structure and ground state.", "The crystal comes out as a metal with its U, which suits insulators: a U favours moments, and an order of charges or orbitals that would open a gap can be missed."]}, "run_times": {"this_property": ["r²SCAN+U single point with band energies, 3 runs (10 atoms, 882 k-points, spin-polarised): from 19 s (bands at 132 k-points) to 23 s (bands at 336 k-points) on 16 vCPUs (AMD EPYC), summing to 62 s.", "BoltzTraP2, band interpolation and Boltzmann transport, 2 runs (10 atoms, 7 bands): 6 s (132 irreducible k-points) and 6 s (336 irreducible k-points) on 4 vCPUs (AMD EPYC).", "Together these used 17 vCPU-minutes."]}}